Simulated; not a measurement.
{"formula": "Na2MnSnCl6", "space_group": "R3", "property": "electric field gradients and quadrupole couplings", "method": {"name": "r²SCAN+U+rVV10 (U = 1.7 eV on Mn)", "program": "dft", "known_error": "In our tests on 74 crystals, none a known magnet or with a U, 83 quadrupole couplings lay typically 10% from the measured ones, but small ones can be far off, and in four salts with nearly degenerate d orbitals Fe's Mössbauer splittings were mostly 1.6 to 3 times too large."}, "notes": ["The gradients are for atoms at rest. Vzz is the tensor's principal value of largest size. A coupling is the size of eQVzz/h, for the isotope's tabulated quadrupole moment Q (Stone, IAEA, INDC(NDS)-0833, 2021). A site's number counts its element's sites in the structure's order.", "Spin–orbit coupling is left out, which can move the gradients at and beside Sn. In our tests it moved some heavy elements' by next to nothing, and Bi's in Bi₂Se₃ by over half.", "The gradients are those of the magnetic state, whose order, uneven filling of the orbitals or slight distortion can give a site a gradient or an asymmetry that the structure's symmetry forbids. Where it makes a site's atoms differ, the largest is given. An NQR line leaves out the hyperfine field of that order, which would split it.", "The remaining notes are on the crystal's structure and ground state.", "In our tests on five chlorides and bromides, the gap in r²SCAN with a U was up to 1.5 eV too narrow.", "With spin–orbit coupling a gap in r²SCAN+U+rVV10 is usually too narrow, so it needn't be nearer the real one than the gap without.", "r²SCAN+U+rVV10 can choose the wrong magnetic order, or give one to a crystal that really has none."], "structure": {"cell": {"a": 6.839, "c": 18.466}, "sites": [["Na", "3a", 0, 0, 0], ["Na", "3a", 0, 0, 0.4922], ["Mn", "3a", 0, 0, 0.6921], ["Sn", "3a", 0, 0, 0.1969], ["Cl", "9b", 0.0062, 0.363, 0.4278], ["Cl", "9b", 0.041, 0.6682, 0.2688]], "relaxed_in": "r²SCAN+U+rVV10 (U = 1.7 eV on Mn)", "starting_structure": "a calculated one from the Alexandria database"}, "values": {"sites": {"Na1": {"Vzz_1e21_V_per_m2": 0.35, "asymmetry": 0.0, "isotope": "23Na", "quadrupole_coupling_size_MHz": 0.884, "highest_NQR_line_MHz": 0.442}, "Na2": {"Vzz_1e21_V_per_m2": 0.09, "asymmetry": 0.0, "isotope": "23Na", "quadrupole_coupling_size_MHz": 0.227, "highest_NQR_line_MHz": 0.114}, "Mn": {"Vzz_1e21_V_per_m2": 0.29, "asymmetry": 0.0, "isotope": "55Mn", "quadrupole_coupling_size_MHz": 2.3, "highest_NQR_line_MHz": 0.691}, "Sn": {"Vzz_1e21_V_per_m2": 0.86, "asymmetry": 0.06}, "Cl1": {"Vzz_1e21_V_per_m2": 7.61, "asymmetry": 0.39, "Vzz_axis": "at 16° to its shortest bond (to Mn)", "isotope": "35Cl", "quadrupole_coupling_size_MHz": 15.0, "highest_NQR_line_MHz": 7.7}, "Cl2": {"Vzz_1e21_V_per_m2": 7.59, "asymmetry": 0.32, "Vzz_axis": "at 28° to its shortest bond (to Mn)", "isotope": "35Cl", "quadrupole_coupling_size_MHz": 15.0, "highest_NQR_line_MHz": 7.62}}}, "ground_state": {"method": "r²SCAN+U+rVV10", "program": "dft", "energy_above_hull_meV_per_atom": 39, "magnetic_order": "antiferromagnetic"}, "notes_on_the_results": {"notes": ["By Löwdin's projections, Cl1's p orbital along the axis of Vzz holds 1.80 electrons, and the two across it 1.92 each on average; Cl2's p orbital along the axis of Vzz holds 1.77 electrons, and the two across it 1.92 each on average. These counts move charge from anions to cations, so they compare only between sites with like neighbours, and to about 0.03 electron. In our tests an imbalance of under 0.2 electron followed the gradient poorly."]}, "run_times": {"this_property": ["r²SCAN+U+rVV10 single point with electric field gradients (20 atoms, 100 k-points, spin-polarised): 93 s on 16 vCPUs (Intel Xeon).", "r²SCAN+U+rVV10 single point (20 atoms, 100 k-points, spin-polarised): 1.8 min on 16 vCPUs (Intel Xeon).", "Together these used 53 vCPU-minutes."]}}